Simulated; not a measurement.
{"reaction": "GaH2Et → GaH2 + Et", "what": "Loss of Et from ethyldihydridogallium as a radical, in the gas", "ligands": {"Et": "ethyl"}, "about": "Each species is calculated as one uncharged molecule in vacuum, in its lowest form found, whatever its form in a real solid, liquid or vapour. Molecules are chosen to fill series, and some have never been made.", "series": ["Loss of Et from MH2Et as a radical, in the gas", "Loss of X from GaH2X as a radical, in the gas", "Loss of Et from GaEtZ2 as a radical, in the gas", "Loss of Et from GaEtₙH₃₋ₙ as a radical, in the gas"], "method": {"program": "The DFT code, in Gaussian basis sets, with all electrons and scalar relativity (X2C).", "structures": "Shapes, conformers and spins were searched with the learned potential OrbMol-v2. The lowest few of each spin were then relaxed in PBE0-D3(BJ), which also gave the harmonic vibrations. That used x2c-TZVPPall on C and H, and the energies' basis on other atoms.", "energies": "Single points on those structures, each with a search for lower electronic states, in x2c-TZVPPall (quadruple zeta from K on) with added diffuse functions, and with no counterpoise correction. Open shells are unrestricted, and so is a singlet where that lowers it. Each species has the spin that is lowest in ωB97M-V, which is the main method. ωB97M(2) is a double hybrid.", "CCSD(T)": "On restricted Hartree–Fock orbitals, in x2c-TZVPPall, plus MP2's change on going to x2c-QZVPPall with added diffuse functions. Hf to Hg instead have cc-pwCVTZ-PP and cc-pwCVQZ-PP, with core potentials. The valence is correlated, with any shells just under it, and the rest is frozen. It isn't extrapolated to a complete basis.", "thermal_terms": "An ideal gas at 1 bar, of rigid rotors with PBE0-D3(BJ)'s unscaled harmonic vibrations. The entropy of modes under about 100 cm⁻¹ is damped by Grimme's formula. Only one conformer counts, so entropies and free energies of floppy molecules are rough. All the methods share these terms, and the spin–orbit shift.", "charges_and_bond_orders": "Intrinsic charges and spin populations come from the DFT code's own form of intrinsic atomic orbitals, and bond orders are Wiberg–Mayer indices in similar orbitals.", "spin_orbit_coupling": "Only degenerate radicals' first-order lowering is counted, from their PBE0 orbitals, or for a free atom from the DFT code's built-in PBE atom."}, "check_against_measurements": "This reaction counts as unchecked, as the check had too few cases like it. On 36 measured main-group bond enthalpies (nearly all to H, halogens or alkyls, and none of them to Ga or In), ωB97M-V is off by a mean of 10 kJ/mol (3.1%), and passes the marks that were set beforehand.", "check_of_the_search": "Of 139 random reactions that were searched again, with 2.5 times the effort and other random starts, 0 of 263 species and 2 of 32 saddles came out over 4 kJ/mol lower. The largest fall in a barrier was 41 kJ/mol (13%). The reaction enthalpies moved by a mean of 0.1 kJ/mol (0.04%). That leaves out 1 whose repeat hadn't ended.", "products_less_reactants": {"enthalpy_at_298_K_kJ_per_mol": {"ωB97M-V": 294.5, "PBE0-D3(BJ)": 284.2, "r²SCAN-D4": 270.1, "ωB97M(2)": 301.4, "CCSD(T)": 300.8}, "agreement": "The 5 values agree on its sign. They span 31 kJ/mol, or 11% of ωB97M-V's.", "its_parts_kJ_per_mol": {"ωB97M-V electronic energy": 310.0, "spin–orbit shift": 0.0, "PBE0-D3(BJ) zero-point energy": -20.9, "heating to 298 K": 5.4}, "PBE0-D3(BJ)_entropy_at_298_K_J_per_mol_K": 167, "ωB97M-V_Gibbs_energy_at_1_bar_kJ_per_mol": {"298 K": 245, "500 K": 210, "700 K": 177}, "D3(BJ)_dispersion's_part_of_PBE0's_value_kJ_per_mol": 5.5}, "the_broken_bond_in_PBE0-D3(BJ)": {"ligand": "Et", "distances_Å": {"Ga–C": 1.962}, "bond_order": 0.9, "relaxed_force_constant_N_per_m": 228, "ligand's_intrinsic_charge_e": -0.28, "ligand's_Bader_charge_e": -0.4, "electronic_energy_to_part_the_unrelaxed_fragments_kJ_per_mol": 336, "their_relaxation_afterwards_kJ_per_mol": {"the rest": -1, "the ligand": -36}}, "ceilings_on_the_rate": {"method": "A rough ceiling, as no path was searched: the equilibrium constant, times the rate at which the two products would rejoin if every collision of hard spheres 5 Å across did so, and at most kT/h. A barrier to rejoining, a change of spin or the need to line up makes the real rate lower, perhaps by powers of ten. It's the forward rate alone, in the high-pressure limit, so a small molecule at a reactor's pressure can be far slower, and a surface far faster. The rates aren't checked against measurements, and an error of 10 kJ/mol changes one 8-fold at 300 °C. The methods share their entropies, whose error can be tenfold too, and isn't in the spread.", "200 °C": {"log10_of_the_rate_per_s": {"ωB97M-V": -13.8, "PBE0-D3(BJ)": -12.7, "r²SCAN-D4": -11.1, "ωB97M(2)": -14.6, "CCSD(T)": -14.5}, "spread_across_methods_in_powers_of_ten": 3.4, "in_ωB97M-V": {"set_by": "the products' parting", "ΔH_kJ_per_mol": 294, "log10_of_the_prefactor_of_exp(−ΔH/RT)_per_s": 18.7}}, "300 °C": {"log10_of_the_rate_per_s": {"ωB97M-V": -8.2, "PBE0-D3(BJ)": -7.2, "r²SCAN-D4": -5.9, "ωB97M(2)": -8.8, "CCSD(T)": -8.7}, "spread_across_methods_in_powers_of_ten": 2.8, "in_ωB97M-V": {"set_by": "the products' parting", "ΔH_kJ_per_mol": 294, "log10_of_the_prefactor_of_exp(−ΔH/RT)_per_s": 18.6}}, "400 °C": {"log10_of_the_rate_per_s": {"ωB97M-V": -4.2, "PBE0-D3(BJ)": -3.4, "r²SCAN-D4": -2.3, "ωB97M(2)": -4.7, "CCSD(T)": -4.7}, "spread_across_methods_in_powers_of_ten": 2.4, "in_ωB97M-V": {"set_by": "the products' parting", "ΔH_kJ_per_mol": 293, "log10_of_the_prefactor_of_exp(−ΔH/RT)_per_s": 18.5}}}, "species": [{"species": "GaH2Et", "name": "ethyldihydridogallium", "formula": "C2H7Ga", "spin": "singlet", "starts_relaxed": {"by the learned potential": 24, "by DFT, until clearly higher": 2}, "in_PBE0-D3(BJ)": {"bonds_to_the_centre": [{"ligand": "H", "count": 2, "distances_Å": {"Ga–H": 1.56}, "bond_order": 0.94, "relaxed_force_constant_N_per_m": 220, "ligand's_intrinsic_charge_e": -0.16}, {"ligand": "Et", "count": 1, "distances_Å": {"Ga–C": 1.962}, "bond_order": 0.9, "relaxed_force_constant_N_per_m": 228, "ligand's_intrinsic_charge_e": -0.28}], "angles_degrees": {"C–Ga–H": [120], "H–Ga–H": [119]}, "centre's_charge_e": {"intrinsic": 0.61, "Bader": 1.21}, "dipole_moment_D": 0.79, "highest_filled_level_eV": -7.52, "orbital_gap_eV": 6.13, "zero_point_energy_kJ_per_mol": 203.1, "entropy_at_298_K_J_per_mol_K": 313, "strongest_harmonic_infrared_bands_[cm⁻¹,km/mol]": [[567, 43], [679, 91], [764, 170], [1953, 438], [3033, 59]], "atoms_Å": "Ga 0.000 0.000 0.000; H -0.274 -0.718 -1.358; H -1.100 0.929 0.605; C 1.879 0.517 2.231; C 1.704 -0.265 0.935; H 1.819 1.595 2.061; H 1.103 0.269 2.959; H 2.844 0.316 2.703; H 1.802 -1.342 1.114; H 2.502 -0.028 0.223"}}, {"species": "GaH2", "name": "gallium dihydride", "formula": "H2Ga", "spin": "doublet", "⟨S²⟩_in_ωB97M-V": 0.752, "starts_relaxed": {"by the learned potential": 8, "by DFT, until clearly higher": 3}, "in_PBE0-D3(BJ)": {"bonds_to_the_centre": [{"ligand": "H", "count": 2, "distances_Å": {"Ga–H": 1.58}, "bond_order": 0.95, "relaxed_force_constant_N_per_m": 196, "ligand's_intrinsic_charge_e": -0.14}], "angles_degrees": {"H–Ga–H": [121]}, "centre's_charge_e": {"intrinsic": 0.29, "Bader": 0.75}, "centre's_intrinsic_spin_population": 0.84, "dipole_moment_D": 0.19, "highest_filled_level_eV": -5.59, "orbital_gap_eV": 3.2, "zero_point_energy_kJ_per_mol": 26.4, "entropy_at_298_K_J_per_mol_K": 225, "strongest_harmonic_infrared_bands_[cm⁻¹,km/mol]": [[737, 116], [1803, 93], [1872, 370]], "atoms_Å": "Ga 0.000 0.000 0.000; H -1.482 -0.367 0.408; H 0.833 -0.936 -0.963"}}, {"species": "Et", "name": "ethyl radical", "formula": "C2H5", "smiles": "[CH2]C", "spin": "doublet", "⟨S²⟩_in_ωB97M-V": 0.753}], "run_times": ["search over shapes, conformers and spins, with the learned potential OrbMol-v2, 3 runs (3 to 10 atoms): 14 to 24 s each on 4 vCPUs (AMD EPYC, Intel Xeon).", "PBE0-D3(BJ) relaxations and vibrations, in the DFT code, 3 runs (3 to 10 atoms): 20 to 97 s each on 4 vCPUs (AMD EPYC).", "single points in four functionals, with PBE0's charges and bond orders, in the DFT code, 3 runs (3 to 10 atoms): 19 to 53 s each on 4 vCPUs (AMD EPYC).", "CCSD(T) in a triple-zeta basis, and MP2 in a quadruple-zeta one, in the DFT code (10 atoms): 27 s on 8 vCPUs (AMD EPYC).", "CCSD(T) in a triple-zeta basis, and MP2 in a quadruple-zeta one, in the DFT code, 2 runs (3 to 7 atoms): 9 to 11 s each on 4 vCPUs (AMD EPYC).", "PBE0-D3(BJ) single points of the two unrelaxed fragments, in the DFT code (3 atoms): 7 s on 4 vCPUs (AMD EPYC)."]}